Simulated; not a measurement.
{"material": "amorphous C₄₆Si₂₂H₁₈N₁₄ at 2.382 g/cm³", "nominal_atomic_percent": {"C": 46.0, "H": 18.0, "N": 14.0, "Si": 22.0}, "how_its_cells_were_made": "Learned potentials (NEPs) cooled 6 melts of about 113 atoms (starting temperature 3900 to 4000 K) at 8.8 to 35 K/ps, at the stated density. Of several coolings of each, the amorphous one of lowest energy was annealed by the learned potential PET-MAD. The amorphous ones were 6 from NEP89. VASP, in r²SCAN+rVV10 without spin, then relaxed each glass's atoms at 0 K. Springs hindered gas molecules from forming while it was hot. The density is an input. So fast a quench leaves far more dangling bonds than a real film has, and the composition may really crystallise or unmix.", "cell": "Number 6 of 6. One cell's values scatter about the glass's.", "atoms_in_the_cell": {"C": 52, "H": 20, "N": 16, "Si": 25}, "structure": {"method": "A learned potential's quench, last relaxed in r²SCAN+rVV10 by our DFT code.", "cubic_cell_side_angstrom": 10.308, "positions_angstrom": {"C": [[2.46, 9.16, 2.47], [4.71, 10.11, 3.42], [7.1, 5.65, 0.44], [1.45, 5.78, 9.24], [9.37, 9.7, 0.76], [9.97, 7.35, 3.54], [8.12, 8.58, 5.75], [9.03, 8.66, 10.03], [4.48, 7.48, 9.94], [2.34, 2.67, 4.95], [10.14, 7.99, 9.56], [3.28, 7.45, 9.28], [4.0, 4.76, 6.02], [4.22, 2.92, 2.67], [7.06, 8.46, 6.85], [1.39, 1.95, 4.02], [8.62, 7.17, 3.75], [8.97, 7.4, 7.56], [7.79, 8.01, 8.02], [1.09, 8.14, 10.19], [2.53, 2.07, 6.31], [8.35, 3.83, 8.75], [10.04, 7.01, 8.44], [3.79, 5.49, 0.94], [9.19, 7.7, 6.27], [3.44, 10.06, 2.69], [1.43, 4.04, 1.43], [9.71, 5.51, 0.45], [8.41, 5.7, 0.6], [10.16, 5.64, 9.27], [2.62, 7.54, 6.91], [4.81, 0.83, 0.47], [5.91, 9.91, 2.82], [3.66, 2.49, 6.93], [5.71, 8.69, 6.76], [1.94, 7.13, 9.75], [4.87, 8.42, 7.88], [6.12, 6.57, 1.18], [8.19, 0.11, 1.48], [4.8, 1.14, 9.47], [0.38, 5.16, 1.53], [7.94, 5.86, 3.6], [9.44, 4.6, 8.4], [5.39, 8.33, 9.16], [7.79, 8.58, 9.31], [4.6, 0.56, 4.7], [3.5, 7.88, 7.9], [7.78, 8.3, 4.26], [6.82, 1.5, 7.12], [4.72, 6.51, 0.65], [4.6, 3.33, 6.08], [6.51, 9.21, 9.62]], "H": [[6.73, 7.99, 4.23], [2.55, 8.16, 2.9], [0.44, 1.81, 4.54], [2.88, 7.72, 5.87], [0.72, 9.36, 6.15], [9.76, 0.15, 0.06], [3.82, 0.14, 5.35], [4.65, 5.45, 5.48], [0.05, 8.35, 3.75], [5.27, 8.91, 5.8], [5.16, 6.34, 3.75], [5.54, 0.59, 5.27], [8.54, 5.24, 2.91], [3.94, 5.16, 7.04], [7.12, 5.51, 6.91], [6.51, 7.59, 1.19], [10.09, 7.48, 5.74], [1.72, 0.91, 3.91], [7.51, 1.32, 9.48], [2.05, 10.09, 8.96]], "N": [[9.79, 2.02, 10.05], [5.53, 3.64, 8.74], [1.61, 0.66, 8.73], [9.49, 2.47, 2.47], [7.15, 3.16, 3.88], [8.51, 0.73, 4.44], [0.19, 2.47, 7.49], [8.25, 1.1, 7.23], [6.95, 4.7, 6.33], [0.28, 10.26, 6.29], [2.63, 3.04, 9.59], [1.05, 5.11, 6.31], [9.25, 3.59, 5.23], [7.05, 2.91, 1.03], [2.24, 5.38, 3.68], [1.68, 1.18, 1.18]], "Si": [[0.76, 6.02, 2.98], [6.14, 3.45, 2.47], [8.57, 1.96, 1.1], [8.71, 2.39, 4.03], [7.71, 9.99, 3.29], [6.35, 0.64, 8.64], [6.86, 3.96, 9.9], [0.88, 2.48, 2.28], [4.14, 2.4, 4.5], [2.42, 4.6, 10.27], [4.06, 2.6, 8.73], [1.19, 1.14, 7.14], [2.32, 4.58, 5.24], [3.11, 4.5, 2.36], [9.04, 2.12, 8.43], [6.2, 5.77, 2.84], [1.3, 6.39, 7.47], [6.19, 3.28, 7.06], [6.31, 10.06, 1.01], [8.88, 0.08, 6.0], [3.51, 1.35, 1.69], [1.29, 1.89, 9.89], [7.77, 4.48, 4.88], [10.14, 3.95, 6.72], [1.05, 9.52, 1.22]]}}, "density": {"method": "It's an input.", "g_per_cm3": 2.38}, "pressure": {"method": "The static pressure at that density, in r²SCAN+rVV10 by our DFT code.", "known_error": "It was within 1.5 GPa of VASP's in 19 films. It depends on the quench, and isn't a prediction of a deposited film's stress.", "gpa": -0.5}, "thermal_conductivity": {"method": "Calculated by the harmonic theory of Allen and Feldman, in r²SCAN+rVV10 without spin, by our plane-wave PAW DFT code. That relaxed the cell's atoms again at its volume, to 0.003 eV/Å, and found its force constants by perturbation theory, at 500 eV and the k-point (¼, ¼, ¼). They were interpolated to 4×4×4 wavevectors. The long-ranged forces of the Born charges are left out in this cell, where the filled and empty levels at that k-point, which may be a defect's, lie within 0.5 eV, and the levels there are smeared by 0.05 eV. A mode's diffusivity sums its couplings to the others by the heat flux, and we gave that sum's delta function a Gaussian's standard deviation of 2 meV, which is four spacings of the lower half of the modes. The modes have Bose–Einstein statistics, and the structure is frozen at every temperature. Anharmonicity, the long free paths of sound waves, any electrons' heat and a film's interfaces are left out.", "known_error": "It failed its check, and can read far too low. For 17 films of silicon nitride, silicon and carbon at room temperature, it gave a median 0.7 of the measured value, and 0.4 to 1.0 for eight in ten. It told them apart no better than one constant does. Hydrogenated silicon came out at a third of the measured value, and a bulk diamond-like carbon at under a tenth. Three carbon films read 0.8 to 1.5 at room temperature, and 0.4 to 0.9 at 100 K.", "cautions": ["Some of these results are doubtful; see the notes after them."], "at_300_k_w_per_m_k": 1.05, "along_x_y_and_z_at_300_k_w_per_m_k": [1.35, 0.667, 1.12], "by_temperature_w_per_m_k": {"100 K": 0.406, "150 K": 0.642, "200 K": 0.82, "250 K": 0.951, "300 K": 1.05, "400 K": 1.17, "500 K": 1.24, "600 K": 1.29}, "notes_on_the_results": {"cautions": ["In this cell, halving or doubling the Gaussian changes the value at 100 K by 17%."]}}, "run_times": ["r²SCAN+rVV10 relaxation, perturbation theory and Allen–Feldman sums in our DFT code (113 atoms): 498 s on 16 vCPUs (AMD EPYC)."]}